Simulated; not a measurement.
{"material": "amorphous Ta₆₈Al₃₂ oxide", "nominal_atomic_percent": {"Al": 10.06, "O": 68.55, "Ta": 21.38}, "how_its_cells_were_made": "The learned potential PET-MAD-S 1.6 cooled 6 melts of about 102 atoms (starting temperature 4000 to 4400 K) at 88 to 98 K/ps, with its pressure corrected to DFT's, to 45% of their starting temperature, and then to 300 K in a few ps. VASP, in r²SCAN+rVV10 without spin, then relaxed each glass's atoms and volume at 0 K. Springs kept the hot anions from pairing. So fast a quench leaves more disorder than a real glass has, and the composition may really crystallise or unmix.", "cell": "Number 4 of 6. One cell's values scatter about the glass's.", "atoms_in_the_cell": {"Al": 10, "O": 70, "Ta": 22}, "structure": {"method": "A learned potential's quench, last relaxed in r²SCAN+rVV10 by our DFT code.", "cubic_cell_side_angstrom": 11.141, "positions_angstrom": {"Al": [[3.66, 1.43, 9.05], [0.66, 6.24, 0.95], [4.0, 10.68, 3.02], [5.45, 0.91, 7.01], [1.87, 7.9, 6.41], [10.83, 10.81, 6.59], [9.42, 6.79, 10.02], [1.33, 3.4, 9.13], [9.29, 4.41, 2.07], [11.0, 5.17, 3.83]], "O": [[1.34, 10.74, 6.12], [10.01, 9.25, 6.65], [7.24, 7.84, 7.36], [11.01, 5.18, 5.65], [4.31, 4.2, 0.89], [5.97, 9.4, 0.15], [10.9, 5.14, 1.98], [5.47, 0.44, 3.28], [4.02, 8.95, 3.35], [0.34, 10.16, 10.01], [2.78, 4.31, 9.45], [2.11, 5.22, 0.93], [6.67, 7.94, 2.56], [2.53, 7.09, 10.23], [9.61, 6.07, 8.36], [7.07, 3.49, 10.41], [4.17, 3.07, 3.35], [5.92, 5.32, 7.25], [4.33, 1.91, 10.72], [2.08, 2.61, 6.52], [0.48, 0.92, 0.71], [2.21, 6.2, 6.66], [9.39, 5.15, 10.81], [2.79, 0.54, 3.84], [9.47, 0.54, 5.84], [8.05, 7.63, 4.89], [1.88, 1.67, 9.31], [4.73, 11.09, 9.38], [10.15, 1.08, 2.83], [10.35, 6.84, 3.74], [3.7, 4.36, 5.86], [6.41, 3.11, 2.19], [0.58, 4.21, 7.75], [9.02, 2.96, 1.15], [4.73, 1.68, 5.54], [8.23, 10.85, 8.17], [7.06, 1.75, 7.11], [5.57, 6.81, 4.76], [0.65, 1.66, 4.56], [3.7, 5.88, 3.1], [3.43, 8.64, 6.65], [5.29, 8.29, 9.03], [11.12, 7.12, 10.7], [6.27, 3.69, 5.08], [4.74, 7.07, 1.01], [9.66, 2.85, 6.28], [6.47, 1.08, 0.62], [3.5, 0.39, 7.35], [5.73, 10.33, 7.01], [4.78, 2.43, 8.04], [3.71, 10.84, 1.29], [0.89, 8.12, 7.89], [8.33, 5.29, 6.05], [9.3, 1.37, 9.86], [0.95, 10.24, 2.8], [7.72, 7.12, 10.67], [1.81, 2.65, 2.18], [9.62, 8.9, 2.59], [1.6, 4.61, 4.06], [10.77, 0.76, 7.98], [9.79, 3.79, 3.72], [11.09, 3.07, 10.15], [9.41, 8.5, 9.33], [1.17, 8.25, 4.87], [1.22, 7.57, 1.95], [5.21, 5.84, 9.98], [7.79, 1.77, 4.13], [8.9, 3.43, 8.42], [2.77, 9.47, 9.26], [8.24, 5.75, 2.39]], "Ta": [[4.87, 7.37, 3.01], [1.22, 8.48, 9.62], [2.96, 4.16, 2.53], [0.9, 1.0, 2.67], [2.49, 1.01, 5.7], [8.46, 7.48, 3.1], [8.62, 9.09, 7.82], [9.78, 4.72, 7.13], [8.86, 1.55, 7.66], [5.12, 11.05, 0.11], [4.31, 9.53, 7.99], [9.1, 3.36, 10.49], [9.62, 1.95, 4.44], [6.91, 6.54, 6.06], [5.93, 2.18, 3.81], [0.09, 0.91, 10.04], [5.21, 3.72, 6.6], [5.95, 7.53, 10.67], [1.73, 4.56, 6.08], [5.78, 2.91, 0.43], [0.31, 8.48, 3.24], [3.48, 5.53, 10.66]]}}, "density": {"method": "The volume that VASP's r²SCAN+rVV10 gave after the learned potential's quench.", "known_error": "It was 4% from the measured density (root mean square) in 45 oxide glasses and dense films.", "g_per_cm3": 6.45}, "thermal_conductivity": {"method": "Calculated by the harmonic theory of Allen and Feldman, in r²SCAN+rVV10 without spin, by our plane-wave PAW DFT code. That relaxed the cell's atoms again at its volume, to 0.003 eV/Å, and found its force constants by perturbation theory, at 500 eV and Γ. They were interpolated to 4×4×4 wavevectors, with the long-ranged forces of the Born charges. A mode's diffusivity sums its couplings to the others by the heat flux, and we gave that sum's delta function a Gaussian's standard deviation of 1.2 meV, which is four spacings of the lower half of the modes. The modes have Bose–Einstein statistics, and the structure is frozen at every temperature. Anharmonicity, the long free paths of sound waves, any electrons' heat and a film's interfaces are left out.", "known_error": "It usually reads low, and it failed its check on films. For about 55 bulk oxide glasses at room temperature, it gave a median 0.8 of the measured value, and 0.65 to 1.1 for eight in ten. About a quarter of those were measured as diffusivities, which we multiplied by our own heat capacities. For 19 oxide and nitride films the median was 0.8 too, but that range was 0.5 to 1.6, and it predicted the changes between one laboratory's films no better than assuming none. In–Zn and In–Ga–Zn oxides read 0.45 to 0.75, and no oxide of Hf or Zr could be checked. Other temperatures are nearly unchecked, and the cold values can be much lower still, as Si₃N₄'s was at 100 K.", "at_300_k_w_per_m_k": 0.673, "along_x_y_and_z_at_300_k_w_per_m_k": [0.64, 0.699, 0.68], "by_temperature_w_per_m_k": {"100 K": 0.343, "150 K": 0.467, "200 K": 0.556, "250 K": 0.622, "300 K": 0.673, "400 K": 0.742, "500 K": 0.783, "600 K": 0.809}}, "dielectric_response": {"method": "Perturbation theory in r²SCAN+rVV10 by our DFT code, on a shifted 2×2×2 mesh, with the ions' part from the harmonic modes at Γ. One soft mode can dominate that part in a cell.", "known_error": "These weren't themselves checked against measurements. In 356 oxide cells both constants were a median 2% above those of a method in VASP, whose static constant erred by about 25% against measured oxides. That one was 1.6 to 1.8 times too high for five of nine films with much La or Zr, and only 0.4 to 0.6 of the four highest measured constants, those of Nb₂O₅, SrTa₂O₆, LaLuO₃ and a bismuth borate.", "electronic_dielectric_constant": 3.75, "static_dielectric_constant": 14.8, "mean_born_charges_e": {"Al": 3.22, "O": -2.25, "Ta": 5.71}}, "run_times": ["r²SCAN+rVV10 relaxation, perturbation theory with a field and Allen–Feldman sums in our DFT code (102 atoms): 587 s on 16 vCPUs (AMD EPYC)."]}